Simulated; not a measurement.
{"formula": "Y2IrSe", "space_group": "R-3m", "property": "electric field gradients and quadrupole couplings", "method": {"name": "r²SCAN", "program": "dft", "known_error": "These runs use's own PAW data, which differ from the ground state's."}, "notes": ["The gradients are for atoms at rest. Vzz is the tensor's principal value of largest size. A coupling is the size of eQVzz/h, for the isotope's tabulated quadrupole moment Q (Stone, IAEA, INDC(NDS)-0833, 2021).", "Spin–orbit coupling is left out, which can move the gradients at and beside Ir. In our tests it moved some heavy elements' by next to nothing, and Bi's in Bi₂Se₃ by over half."], "caution": "Some of these results are doubtful; see the notes after them.", "structure": {"cell": {"a": 3.994, "c": 20.897}, "sites": [["Y", "6c", 0, 0, 0.2582], ["Ir", "3a", 0, 0, 0], ["Se", "3b", 0, 0, 0.5]], "relaxed_in": "r²SCAN", "starting_structure": "a calculated one from the Alexandria database"}, "values": {"sites": {"Y": {"Vzz_1e21_V_per_m2": -2.76, "asymmetry": 0.0}, "Ir": {"Vzz_1e21_V_per_m2": 3.83, "asymmetry": 0.0, "Vzz_axis": "along c", "isotope": "191Ir", "quadrupole_coupling_size_MHz": 75.5, "highest_NQR_line_MHz": 37.7}, "Se": {"Vzz_1e21_V_per_m2": 3.8, "asymmetry": 0.0}}}, "ground_state": {"method": "r²SCAN", "program": "dft", "energy_above_hull_meV_per_atom": 85, "magnetic_order": "none"}, "notes_on_the_results": {"notes": ["By Löwdin's projections in the DFT code, Ir's d orbitals hold 8.34 electrons, and dxy + dx²−y² − (dxz + dyz)/2 − dz² is −0.02, with z along the axis of Vzz. These counts move charge from anions to cations, so they compare only between sites with like neighbours, and to about 0.03 electron. A positive imbalance makes Vzz more positive, but uneven p orbitals, which aren't counted, often outweigh it.", "The gradient at Ir is less sure than the known error says.", "At Y and Se, a coarser mesh of k-points may change the gradient by up to a quarter, or by 0.04 × 10²¹ V/m² where it is small."]}, "run_times": {"this_property": ["r²SCAN single point with electric field gradients (4 atoms, 10,976 k-points): 99 s on 4 vCPUs (Intel Xeon).", "r²SCAN single point with electric field gradients on a coarser k-mesh as a check (4 atoms, 4,624 k-points): 31 s on 4 vCPUs (Intel Xeon).", "r²SCAN single point (4 atoms, 2,704 k-points): 23 s on 4 vCPUs (AMD EPYC).", "Together these used 10 vCPU-minutes."]}}